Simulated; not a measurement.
{"formula": "YMgO(BO3)", "space_group": "Pnma", "property": "electric field gradients and quadrupole couplings", "method": {"name": "r²SCAN", "program": "dft", "known_error": "In our tests on 74 crystals, 83 quadrupole couplings of various elements lay typically 10% from the measured ones, and within 25% four times in five, though small ones can be far off."}, "notes": ["The gradients are for atoms at rest. Vzz is the tensor's principal value of largest size. A coupling is the size of eQVzz/h, for the isotope's tabulated quadrupole moment Q (Stone, IAEA, INDC(NDS)-0833, 2021). A site's number counts its element's sites in the structure's order.", "The remaining notes are on the crystal's structure and ground state.", "The gap in r²SCAN is typically 20 to 30% too narrow, by our tests."], "caution": "Some of these results are doubtful; see the notes after them.", "structure": {"cell": {"a": 9.782, "b": 3.459, "c": 9.491}, "sites": [["Mg", "4c", 0.0884, 0.25, 0.1953], ["Y", "4c", 0.1203, 0.25, 0.5925], ["B", "4c", 0.1764, 0.25, 0.8821], ["O", "4c", 0.0104, 0.25, 0.386], ["O", "4c", 0.0404, 0.25, 0.8436], ["O", "4c", 0.2169, 0.25, 0.0224], ["O", "4c", 0.2732, 0.25, 0.7745]], "relaxed_in": "r²SCAN", "starting_structure": "a guess, made by putting other elements into a known structure and scaling its cell"}, "values": {"sites": {"Mg": {"Vzz_1e21_V_per_m2": -2.89, "asymmetry": 0.37, "isotope": "25Mg", "quadrupole_coupling_size_MHz": 13.9, "highest_NQR_line_MHz": 4.07}, "Y": {"Vzz_1e21_V_per_m2": 9.31, "asymmetry": 0.54}, "B": {"Vzz_1e21_V_per_m2": 2.78, "asymmetry": 0.09, "Vzz_axis": "along b", "isotope": "11B", "quadrupole_coupling_size_MHz": 2.73, "highest_NQR_line_MHz": 1.37}, "O1": {"Vzz_1e21_V_per_m2": -1.26, "asymmetry": 0.87, "isotope": "17O", "quadrupole_coupling_size_MHz": 0.777, "highest_NQR_line_MHz": 0.21}, "O2": {"Vzz_1e21_V_per_m2": -6.42, "asymmetry": 0.55, "isotope": "17O", "quadrupole_coupling_size_MHz": 3.97, "highest_NQR_line_MHz": 1.13}, "O3": {"Vzz_1e21_V_per_m2": -5.64, "asymmetry": 0.95, "isotope": "17O", "quadrupole_coupling_size_MHz": 3.49, "highest_NQR_line_MHz": 0.931}, "O4": {"Vzz_1e21_V_per_m2": -7.81, "asymmetry": 0.43, "isotope": "17O", "quadrupole_coupling_size_MHz": 4.84, "highest_NQR_line_MHz": 1.4}}}, "ground_state": {"method": "r²SCAN", "program": "dft", "energy_above_hull_meV_per_atom": 60, "magnetic_order": "none"}, "notes_on_the_results": {"notes": ["By Löwdin's projections, B's p orbital along the axis of Vzz holds 0.54 electrons, and the two across it 0.64 each on average. These counts move charge from anions to cations, so they compare only between sites with like neighbours, and to about 0.03 electron. In our tests an imbalance of under 0.2 electron followed the gradient poorly.", "Where the asymmetry is near 1, Vzz's sign and axis say little."]}, "run_times": {"this_property": ["r²SCAN single point with electric field gradients (28 atoms, 126 k-points): 8 s on 16 vCPUs (AMD EPYC).", "r²SCAN single point (28 atoms, 126 k-points): 13 s on 16 vCPUs (AMD EPYC).", "Together these used 5.6 vCPU-minutes."]}}